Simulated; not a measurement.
{"formula": "ZrAs", "space_group": "P6_3/mmc", "property": "Raman spectrum", "method": {"name": "harmonic modes at Γ, from force constants by perturbation theory in r²SCAN", "program": "The DFT code, with our own scripts for the modes and their symmetries", "known_error": "In our tests on 8 metals, half of 23 measured Raman lines were met within 2.1%, but three were 13 to 15% off."}, "notes": ["Only a few kinds of bond are examined in naming a mode's motion, so it may also stretch others.", "The lines' areas aren't calculated.", "The k-points can move a metal's low modes far: in our tests a denser mesh raised one by half in one metal, and made a large imaginary one real in another."], "caution": "Some of these results are doubtful; see the notes after them.", "values": {"lines_allowed_by_symmetry": 4, "strongest_line_cm-1": null, "strongest_line_percent_of_area": null, "strongest_line_efficiency_1e-9_per_cm_per_sr": null, "total_efficiency_1e-9_per_cm_per_sr": null, "lines": [{"frequency_cm-1": 106, "symmetry": "E2g", "kinetic_energy_and_motion": "Zr 53%, As 47%"}, {"frequency_cm-1": 160, "symmetry": "E1g", "kinetic_energy_and_motion": "Zr 100%"}, {"frequency_cm-1": 191, "symmetry": "E2g", "kinetic_energy_and_motion": "As 53%, Zr 47%; stretches Zr–As"}, {"frequency_cm-1": 213, "symmetry": "A1g", "kinetic_energy_and_motion": "Zr 100%"}], "optical_modes_by_where_symmetry_allows_them": {"Raman": "A1g + E1g + 2E2g", "infrared": "2A2u + 2E1u", "neither Raman nor infrared": "2B1g + 2B2u + 2E2u"}}, "structure": {"cell": {"a": 3.832, "c": 12.89}, "sites": [["Zr", "4f", "1/3", "2/3", 0.6168], ["As", "2a", 0, 0, 0], ["As", "2c", "1/3", "2/3", 0.25]], "relaxed_in": "r²SCAN", "starting_structure": "a measured one from the Crystallography Open Database"}, "ground_state": {"method": "r²SCAN", "program": "dft", "energy_above_hull_meV_per_atom": 0, "magnetic_order": "none"}, "notes_on_the_results": {"notes": ["In r²SCAN the crystal has no gap, so any laser would be in resonance.", "A separate calculation of its harmonic spectrum, by frozen waves, found no imaginary mode at its own wavevectors.", "The remaining notes are on the crystal's structure and ground state.", "Learned potentials relaxed some other structures of this formula and put them higher, and DFT didn't calculate them, so one may still be lower."]}, "run_times": {"this_property": ["r²SCAN DFPT Γ-point phonons with their ground state (8 atoms, 676 k-points): 4.1 min on 16 vCPUs (AMD EPYC)."]}}